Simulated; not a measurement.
{"formula": "Co5Al3", "space_group": "Cmmm", "property": "magnetic ground state among collinear orders", "method": {"name": "r²SCAN", "program": "dft", "known_error": "On metals of V to Ni other than oxides and halides in our tests, it told rightly whether a magnet has a net moment or is an antiferromagnet in 82 of 96, made strong magnets' net moments 14% too large on average, and gave moments to 13 of 22 that have no magnetic order. Its competing phases and elements may have used one too. Put on one zero, their energies agreed within 0.13 meV per atom in nine of ten, but about one magnetic run in fifty ended in another state."}, "notes": ["The moments are spins alone, and a site's is that within a sphere whose radius is about 0.4 of its atom's shortest bond.", "A label such as Co1 counts that element's sites, in the structure's order.", "The polarisation is averaged over about 0.1 eV.", "Moments that are too large can reverse the polarisation's sign, as they do in iron.", "r²SCAN puts the magnetic metals Cr, Fe and Co too low in energy beside many of their compounds, so one that has been made can seem unstable, most of all where that element is among its competing phases.", "In our tests r²SCAN made most magnetic metals' net moments too large, a few by over half. A weak moment can be several times too large, and even a large one may not be real."], "caution": "Some of these results are doubtful; see the notes after them.", "structure": {"cell": {"a": 5.672, "b": 8.022, "c": 4.015}, "sites": [["Co", "2a", 0, 0, 0], ["Co", "4e", 0.25, 0.25, 0], ["Co", "4h", 0.2416, 0, 0.5], ["Al", "2b", 0.5, 0, 0], ["Al", "4j", 0, 0.2516, 0.5]], "relaxed_in": "r²SCAN", "starting_structure": "a calculated one from the Alexandria database"}, "values": {"magnetic_order": "ferromagnetic", "kind_of_order_is_decided_in_this_method": true, "net_moment_μB_per_formula_unit": 5.97, "magnetisation_T": 0.76, "site_moments_μB": {"Co1": 2.22, "Co2": 1.1, "Co3": 1.18, "Al1": -0.05, "Al2": -0.06}, "spin_polarisation_at_fermi_level_percent": 83, "list_of_orders": [{"order": "parallel spins", "energy_meV_per_magnetic_atom": 0}, {"order": "spins opposed in half of the Co1–Co3 pairs at 2.43 Å, none of the Co1–Co2 pairs at 2.46 Å and all of the Co3–Co3 pairs at 2.74 Å", "energy_meV_per_magnetic_atom": 63}, {"order": "spins opposed in none of the Co1–Co3 pairs at 2.43 Å, half of the Co1–Co2 pairs at 2.46 Å and none of the Co3–Co3 pairs at 2.74 Å", "energy_meV_per_magnetic_atom": 74}]}, "ground_state": {"method": "r²SCAN", "program": "dft", "energy_above_hull_meV_per_atom": 26}, "notes_on_the_results": {"notes": ["By their coarse meshes of k-points, the list's energies can be several meV off.", "This is the lowest state found from 17 collinear starts. The list's distances and energies, per Co, are from rougher runs with fewer k-points, on the structure relaxed from parallel spins. With the two compared states relaxed and with the full k-points, the best other state lies 58 meV per Co higher. The list leaves out further states, from +79 up.", "It isn't a half-metal: the minority spin has a gap of 0.09 eV, but the Fermi level lies 0.15 eV above it."]}}